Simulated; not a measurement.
{"formula": "Pd8PtBi2", "space_group": "Immm", "property": "plasma frequency and Fermi velocity", "method": {"name": "r²SCAN", "program": "The DFT code and BoltzTraP2 26.3.1", "known_error": "In our tests on 28 metals, its plasma frequencies missed the measured ones by 13% in the median and were mostly too high, most of all in the magnets Fe and FeSn, at 1.7 and 2.6 times the measured."}, "notes": ["BoltzTraP2 interpolated the bands from 3449 irreducible k-points. The sums over the Fermi surface are at 300 K, without spin–orbit coupling. The plasma frequency is Drude's, unscreened. All electrons are taken to have one mean free path λ, which isn't calculated. Correlations that make electrons heavier are left out."], "values": {"plasma_frequency_eV": 3.56, "rms_fermi_velocity_1e5_m_per_s": 3.6, "resistivity_times_mean_free_path_1e-16_ohm_m2": 15.9, "lowest_plasma_frequency_eV": 3.3, "highest_plasma_frequency_eV": 3.86, "resistivity_times_mean_free_path_along_best_axis_1e-16_ohm_m2": 13.5, "resistivity_times_mean_free_path_along_worst_axis_1e-16_ohm_m2": 18.5}, "structure": {"cell": {"a": 4.082, "b": 7.952, "c": 11.7}, "sites": [["Pd", "4g", 0, 0.2464, 0], ["Pd", "4i", 0, 0, 0.1654], ["Pd", "8l", 0, 0.2483, 0.3396], ["Pt", "2b", 0, 0.5, 0.5], ["Bi", "4j", 0.5, 0, 0.3378]], "relaxed_in": "r²SCAN", "starting_structure": "a calculated one from the Alexandria database"}, "ground_state": {"method": "r²SCAN", "program": "dft", "energy_above_hull_meV_per_atom": 21, "magnetic_order": "none"}, "notes_on_the_results": {"notes": ["The plasma frequency is 3.86 eV along a, 3.50 along b and 3.30 along c, with a root mean square of 3.56. On their own k-mesh, these sums have 0.65 states per eV and atom at the Fermi level.", "The resistivity times λ is 13.5 × 10⁻¹⁶ Ω m² along a, 16.6 along b and 18.5 along c, with a harmonic mean of 15.9."]}, "run_times": {"this_property": ["r²SCAN single point with band energies, 13 runs (11 atoms, 288 k-points): from 13 s (bands at 76 k-points) to 40 s (bands at 636 k-points) on 16 vCPUs (AMD EPYC), summing to 6.5 min.", "BoltzTraP2, band interpolation and Boltzmann transport, 4 runs (11 atoms, 7 bands): from 4 s (76 irreducible k-points) to 10 s (1,272 irreducible k-points) on 4 vCPUs (Intel Xeon), summing to 24 s.", "BoltzTraP2, band interpolation and Boltzmann transport (11 atoms, 7 bands, 3,449 irreducible k-points): 63 s on 32 vCPUs (AMD EPYC).", "Together these used 2.3 vCPU-hours."]}}